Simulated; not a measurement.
{"formula": "CsGdCdTe3", "space_group": "Cmcm", "property": "band gap and magnetic moments under pressure", "method": {"name": "r²SCAN+rVV10, from cells of slightly less and more volume with the shape and atoms relaxed, at 0 K", "program": "dft", "known_error": "In our tests of r²SCAN on nine mostly stiff crystals without moments, the gap's dE/d ln V was on average 1.0 eV from the measured one and its dE/dP 7 meV per GPa, though a soft crystal's error per GPa can be many times that, and those tests say nothing of a magnet's slopes."}, "notes": ["The slopes leave out spin–orbit coupling, which can change them.", "The remaining notes are on the crystal's structure and ground state.", "The gap in r²SCAN+rVV10 is typically 20 to 30% too narrow, by our tests.", "With spin–orbit coupling a gap in r²SCAN+rVV10 is usually too narrow, so it needn't be nearer the real one than the gap without.", "r²SCAN+rVV10 can choose the wrong magnetic order, or give one to a crystal that really has none."], "caution": "Some of these results are doubtful; see the notes after them.", "structure": {"cell": {"a": 4.526, "b": 16.703, "c": 11.843}, "sites": [["Cs", "4c", 0, 0.2519, 0.25], ["Gd", "4a", 0, 0, 0], ["Cd", "4c", 0, 0.5407, 0.25], ["Te", "4c", 0, 0.9356, 0.25], ["Te", "8f", 0, 0.3743, 0.5471]], "relaxed_in": "r²SCAN+rVV10", "starting_structure": "a measured one from the Crystallography Open Database"}, "values": {"gap_slope_with_pressure_meV_per_GPa": 4.1, "gap_slope_with_log_volume_eV": -0.08, "least_direct_gap_slope_with_log_volume_eV": -0.3, "log_moment_slope_with_log_volume": 0.01, "hydrostatic_bulk_modulus_GPa": 20.2}, "ground_state": {"method": "r²SCAN+rVV10", "program": "dft", "energy_above_hull_meV_per_atom": 0, "band_gap_eV": 1.82, "band_gap_with_spin_orbit_eV": 1.46, "magnetic_order": "antiferromagnetic"}, "notes_on_the_results": {"notes": ["With 2% less and more volume (steps of 0.02 in ln V), and the shape and atoms relaxed, in the same magnetic order, the pressure changes by +0.43 and −0.38 GPa, which is a bulk modulus of 20.2 GPa. Each 1% of volume changes a by 0.21%, b by 0.59% and c by 0.20%.", "The r²SCAN+rVV10 gap changes by +1 meV when squeezed and by −2 meV when stretched, so dE/d ln V is −0.08 eV and dE/dP is 4.1 meV per GPa.", "The least direct gap changes by +6 meV when squeezed and by −6 meV when stretched, so its dE/d ln V is −0.30 eV and its dE/dP is 14.9 meV per GPa.", "The integral of the spin density's size, which is 1.20 μB per atom, changes by −0.01% when squeezed and by +0.01% when stretched, so d ln m/d ln V is 0.01.", "A slope of under 1 eV in the volume is within the method's error, so even its sign is unsure.", "The remaining notes are on the crystal's structure and ground state.", "The ground state's band edges weren't searched for again with spin–orbit coupling, so its gap with that may be too wide."]}, "run_times": {"this_property": ["r²SCAN+rVV10 relaxation in a fixed cell, 7 runs (24 atoms, 48 k-points, spin-polarised): from 50 s (1 step) to 2.4 min (3 steps) on 16 vCPUs, summing to 11 min.", "r²SCAN+rVV10 single point with band energies, 3 runs (24 atoms, 48 k-points, bands at 22 k-points, spin-polarised): 52 to 63 s each on 16 vCPUs (AMD EPYC), summing to 2.8 min.", "Together these used 3.8 vCPU-hours."]}}